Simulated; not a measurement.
{"formula": "RbRhSe2", "space_group": "R-3m", "property": "refractive index and optical absorption", "method": {"name": "r²SCAN by independent particles, moved to HSE06's gap, without excitons, local fields, phonons or spin–orbit coupling", "program": "dft", "known_error": "In our tests on 54 crystals with direct gaps over 1.2 eV, it missed the refractive index measured below the gap by 3% on average, while Abbe numbers were about a quarter too high, and absorption near the edge was often only half the measured."}, "notes": ["The onsets share the error of HSE06's gap. In our tests on 13 compounds of Ru, Rh or Os without moments, to which it gave under 2.3 eV, HSE06's gap was always wider than the measured one, by 0.35 eV on average.", "Coordinates of k are in the reciprocal axes of the conventional cell."], "caution": "Some of these results are doubtful; see the notes after them.", "structure": {"cell": {"a": 3.879, "c": 22.185}, "sites": [["Rb", "3a", 0, 0, 0], ["Rh", "3b", 0, 0, 0.5], ["Se", "6c", 0, 0, 0.2207]], "relaxed_in": "r²SCAN", "starting_structure": "a calculated one, made by putting other elements into a structure from the Materials Project or the Crystallography Open Database and relaxing it with the learned potential PET-OMat"}, "values": {"refractive_index_at_long_wavelengths": 3.08, "electronic_permittivity": 9.47, "refractive_index_at_589_nm": 4.19, "refractive_index_at_589_nm_by_polarisation": {"across c": 4.65, "along c": 3.08}, "birefringence_at_long_wavelengths": 0.656, "birefringence_at_589_nm": 1.572, "abbe_number": null, "onset_of_direct_absorption_at_1_per_μm_eV": 1.88, "onset_above_band_gap_eV": 0.1, "onset_of_direct_absorption_at_10_per_μm_eV": 2.18, "direct_absorption_at_589_nm_per_μm": 6.2, "efficiency_of_an_ideal_solar_cell_0.5_μm_thick_by_direct_absorption_percent": 23.6}, "ground_state": {"method": "r²SCAN", "program": "dft", "energy_above_hull_meV_per_atom": 0, "magnetic_order": "none"}, "notes_on_the_results": {"notes": ["Every transition is moved up by 0.63 eV, which makes the least direct gap 1.86 eV, as in HSE06. The band gap in HSE06 is 1.78 eV, and without phonons nothing is absorbed between the two.", "The transition across r²SCAN's least direct gap, at a point near k = (0.23, 0, 0.81), is weak: its Kane energy 2|p|²/m is 0.36 eV, as a mean over polarisations (0.06 across c and 0.96 along c). The first transition at that point whose mean Kane energy is 1 eV or more lies 0.37 eV higher.", "The polarisations' onsets lie close together: their spread, from where one reaches 1 per μm to where all do, is 0.08 eV.", "Up to 9 eV, the mean ε₂, smoothed by 0.1 eV, has peaks of 15 at 2.9 eV, 7.0 at 5.5 eV and 6.1 at 6.6 eV.", "Light of 589 nm lies above the direct gap, so the index there is the real part of a complex one, which we haven't tested and which can change fast with the wavelength. The mean index rises by 0.0995 from 656 to 486 nm, for an Abbe number of 32.2, which doesn't count, since the crystal absorbs at or near those wavelengths.", "Sunlight (AM1.5G) offers 20.1 mA/cm² above the band gap of 1.78 eV, of which a film 500 nm thick on a mirror, with no reflection at its front, absorbs 17.3 by direct transitions. With only the radiative loss of a perfect absorber with that gap, a film's efficiency would be 23.6%.", "The remaining notes are on the crystal's structure and ground state.", "At its size, the gap in r²SCAN is typically 20 to 40% too narrow, by our tests, and can be under half the real one."]}, "run_times": {"this_property": ["HSE06 single point with band energies (4 atoms, 196 k-points, bands at 5 k-points): 21 s on 16 vCPUs (Intel Xeon).", "r²SCAN single point with independent-particle optics (4 atoms, 196 k-points, 53 bands, k·p interpolation between the k-points): 20 s on 4 vCPUs (Intel Xeon).", "r²SCAN single point with independent-particle optics (4 atoms, 196 k-points, 1 k-point for the optics, 12 empty bands): 7 s on 4 vCPUs (Intel Xeon).", "Together these used 7.4 vCPU-minutes."]}}